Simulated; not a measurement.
{"formula": "Sc4Ti2Sn3C3", "space_group": "C2/c", "property": "orbital make-up of the electronic states", "method": {"name": "r²SCAN, with Löwdin's projections of the states", "program": "our DFT code", "known_error": "In our tests on 61 crystals, our DFT code and VASP agreed within 0.05 eV on a centre and 1 point on a share nine times in ten, but another choice of orbitals often changes a share by 10 to 60% of itself, and typically moves a centre by 0.1 eV, or by 0.3 for an early metal's d and 0.7 for a metal's p."}, "notes": ["Our DFT code projects the states on free atoms' orbitals, made orthogonal by Löwdin's method, and our own script averages over energy, so counts and shares are approximate.", "A shell's centre is the mean energy of the middle 80% of its filled states, over all its element's atoms, and its marks are the means around their 10% and 90% points. Its count includes its share of the bonds, so a formally empty shell has one too.", "Energies are from the Fermi level, and states are counted down to −17 eV. A shell may have gaps between its marks, so its centre is a mean and needn't be a level. Weight in a distant band can pull a mark far out, and the centre too.", "Densities of states are of both spins, and are converged to about 5%, except beside narrow peaks and in dips. Those at the Fermi level are averaged over about 0.1 eV, so beside a steep edge they take in its tail.", "The rest of the states lies in shells that aren't named, such as most elements' outer s, or in no orbital, as between the atoms. Most metals' empty p shells aren't projected on, so their neighbours' counts and shares take in part of that weight.", "The d shell of Sc is wide enough to take in part of the neighbours' states, so its weight in the filled states and at the Fermi level can be too high.", "These states are calculated without spin–orbit coupling, which would split Sn 5p.", "The remaining notes are on the crystal's structure and ground state.", "r²SCAN puts grey tin, the reference for Sn, about 0.1 eV per atom too far below white tin, the metal (against the real difference in Mehl et al., arXiv:2010.07168). So a metal's formation energy can be about 0.1 eV too high for each Sn atom, as our fit to measured intermetallics also finds, with a wide scatter. That changes its energy above the hull only where elemental Sn is a competing phase."], "structure": {"cell": {"a": 9.904, "b": 5.717, "c": 14.752, "beta": 103.02}, "sites": [["Sc", "8f", 0.1122, 0.078, 0.0855], ["Sc", "8f", 0.2186, 0.0859, 0.4145], ["Ti", "8f", 0.0608, 0.4141, 0.9254], ["Sn", "4e", 0, 0.897, 0.25], ["Sn", "8f", 0.1567, 0.4264, 0.2489], ["C", "4c", 0.25, 0.25, 0], ["C", "8f", 0.0773, 0.2679, 0.5]], "relaxed_in": "r²SCAN", "starting_structure": "a calculated one from the Open Quantum Materials Database"}, "values": {"filled_shells": {"Sc 3d": {"electrons_per_atom": 1.8, "centre_eV": null, "lower_mark_eV": null, "upper_mark_eV": -0.3}, "Ti 3d": {"electrons_per_atom": 2.8, "centre_eV": -2.26, "lower_mark_eV": null, "upper_mark_eV": -0.3}, "Sn 5s": {"electrons_per_atom": 1.5, "centre_eV": -7.26, "lower_mark_eV": -9.8, "upper_mark_eV": -3.1}, "Sn 5p": {"electrons_per_atom": 2.9, "centre_eV": -2.74, "lower_mark_eV": null, "upper_mark_eV": -1.0}, "C 2p": {"electrons_per_atom": 3.4, "centre_eV": -2.71, "lower_mark_eV": -4.0, "upper_mark_eV": -1.8}}, "states_at_the_fermi_level_per_eV_per_atom": 0.33, "mean_states_per_eV_per_atom_in_ranges_from_the_fermi_level": {"−1.5 to 0 eV": 0.4, "−0.3 to 0 eV": 0.39, "0 to 0.3 eV": 0.32, "0 to 1.5 eV": 0.46}, "shares_at_the_fermi_level_percent": {"Sc 3d": 45, "Ti 3d": 32, "Sn 5p": 14, "C 2p": 3, "Sn 5s": 2, "the rest": 4}, "states_at_the_fermi_level_per_eV_per_atom_of_its_element": {"Sc 3d": 0.44, "Ti 3d": 0.64, "Sn 5s": 0.023, "Sn 5p": 0.19, "C 2p": 0.036}}, "ground_state": {"method": "r²SCAN", "program": "our DFT code", "energy_above_hull_meV_per_atom": 29, "magnetic_order": "none"}, "notes_on_the_results": {"notes": ["Part of Sc 3d lies far down, among the s bands, which pull its lower mark down to −7.3 eV, and can pull its centre too, which comes out at −2.32 eV, so neither is given as a value.", "Part of Ti 3d lies far down, among the s bands, which pull its lower mark down to −6.1 eV, so that isn't given as a value.", "Part of Sn 5p lies far down, among the s bands, which pull its lower mark down to −7.0 eV, so that isn't given as a value.", "Within 1.5 eV of the Fermi level the density of states, per eV and atom and averaged over about 0.1 eV, is highest (1.20) at −1.45 eV. It stays above half of that from −1.63 to −1.27 eV, which reaches beyond those 1.5 eV. Within 1.5 eV of the Fermi level it is lowest (0.14) at −0.95 eV."]}, "run_times": {"this_property": ["Our DFT code, r²SCAN single point with density of states (24 atoms, 7×7×7 k-mesh, 14×14×14 k-mesh for the density of states): 4.1 min on 16 vCPUs (AMD EPYC)."]}}